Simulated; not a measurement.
{"property": "migration barrier of a dopant or an impurity", "host": "Ga2O3", "host_structure": "β-phase", "guest": "Mg", "defect": "interstitial Mg", "charge": 2, "unpaired_electrons": 0, "choice_of_charge": "Only this charge was tried. It needn't be the stable one at a given Fermi level.", "definition": "The highest point of the lowest path that was found on which the guest can travel without end in at least one direction, counted from the defect's lowest form (a form is a relaxed local minimum), at a fixed charge and spin. As for diffusion in equilibrium, the path needn't pass through that form, though a guest that starts there has to get out of it first. The guest may take a host atom's site while that atom stays beside it (within 3.3 Å for the lowest form, unless the path has a lower one, and about 4.5 Å on the way, or 0.3 Å more in the larger cell). It leaves out the energy to form the defect, and any trapping at others.", "method": "Plane-wave PAW DFT in our DFT code, on the host's r²SCAN lattice, with the supercell fixed and all atoms free. Forms were relaxed from many starts and joined by climbing-image elastic bands, in r²SCAN at 420 eV, in 90 sites with one mean-value k-point. The search then went on from its low forms and hops in 240 sites with one mean-value k-point. In all it took 166 relaxations and 141 bands in r²SCAN. r²SCAN's barrier is from single points on the deciding structures, at 520 eV with 2×2×2 k-points. HSE06's adds to each of those the change from r²SCAN to HSE06 in the 90-site cell, where both relaxed the forms and the bands. HSE06 had no search of its own. The barrier has no spin polarisation. Single points at 420 eV, with the searches' k-points, then tested the lowest form and the highest saddle against r²SCAN's triplet and, if that lay under 2.5 eV above, against a start with opposite spins. Warnings about magnetism can come from those. A charged cell has a uniform background, and no correction, which would nearly cancel in a barrier. There is no zero-point, thermal, spin–orbit or added dispersion term.", "known_errors": "Against measured barriers of interstitials, r²SCAN missed 13 in covalent semiconductors, mostly silicon, by 0.11 eV on average (at worst 0.75 too low); 5 of H, Li and He in TiO₂, SnO₂ and In₂O₃ by 0.42 eV on average (at worst 1.15 too low); and 10 loosely measured ones, most in nitrides, by 0.43 eV on average (at worst 1.15 too low). HSE06 did about as well. None was of a halogen or in HfO₂, ZrO₂ or Al₂O₃, and a measured barrier can include trapping or be along a harder direction. The search can miss a lower form or path. A second one, with other random starts and twice the effort, moved 3 of 97 barriers by over 0.1 eV. VASP, on the same structures, came within 0.02 eV of 18 r²SCAN barriers of closed-shell defects in hosts with a gap, on average, and 0.11 at worst.", "migration_barrier_eV": {"r2SCAN": 0.62, "HSE06": 0.65}, "r2SCAN_barrier_is_for_travel": "along [0 1 0]", "directions": {"about": "These are r²SCAN's as relaxed, and those by extent count from form A. Directions and planes are in the conventional cell, and stand for their equivalents, which together may span more dimensions than one path does. All but the lowest had a lighter search, and so are upper bounds.", "r2SCAN_barriers_by_extent_of_travel_eV": {"along [0 1 0]": 0.62, "within the (2 0 -1) plane": 0.87, "in all three dimensions": 0.95}}, "path": {"about": "Structures and energies here are r²SCAN's as relaxed, before the final single points, and energies count from form A. A letter stands for all of a form's copies by symmetry, and a hop may be taken either way. Up to five of the lowest forms are listed, with those on the path. Other atoms than those named may lie well off their sites.", "forms": {"A": {"r2SCAN_energy_eV": 0.0, "is": "Mg 0.7 Å from a site of Ga, with a displaced Ga atom 2.5 Å from it. Nearest to the guest are 3 O at 1.88 to 1.95 Å and 1 O at 2.25 Å."}, "B": {"r2SCAN_energy_eV": 0.1, "is": "Mg between the sites. Nearest to the guest are 4 O at 1.86 to 1.95 Å."}, "C": {"r2SCAN_energy_eV": 0.14, "is": "Mg between the sites. Nearest to the guest are 5 O at 1.88 to 2.07 Å and 1 O at 2.31 Å."}, "D": {"r2SCAN_energy_eV": 0.15, "is": "Mg between the sites, with a displaced Ga atom 2.7 Å from it. Nearest to the guest are 3 O at 1.84 to 1.93 Å and 1 O at 2.17 Å."}, "E": {"r2SCAN_energy_eV": 0.21, "is": "Mg between the sites. Nearest to the guest are 5 O at 1.91 to 2.28 Å."}, "F": {"r2SCAN_energy_eV": 0.53, "is": "Mg between the sites. Nearest to the guest are 4 O at 1.94 to 2.05 Å and 2 O at 2.28 to 2.29 Å."}}, "hops": [{"hop": 1, "between": ["E", "B"], "largest_moves": "Mg by 1.1 Å", "r2SCAN_energies_along_it_eV": [0.21, 0.26, 0.33, 0.18, 0.1]}, {"hop": 2, "between": ["E", "F"], "largest_moves": "Ga by 1.0 Å and Mg by 0.5 Å", "r2SCAN_energies_along_it_eV": [0.21, 0.37, 0.62, 0.56, 0.53], "is_the_highest": true}], "a_sequence_of_hops_that_repeats": [1, 2, 2, 1], "at_the_highest_saddle": "Nearest to the guest are 5 O at 1.93 to 2.13 Å.", "r2SCAN_top_of_the_lowest_path_found_that_passes_through_A_as_relaxed_eV": 1.36}, "r2SCAN_as_relaxed_by_sites_in_the_supercell_eV": {"90": 0.65, "240": 0.62, "90, for the larger cell's form and saddle": 0.65}, "structures": {"about": "The cells are the host's r²SCAN ones. The atoms are those within 4.5 Å of the guest, in Å from it, as r²SCAN relaxed them. The saddle needn't lie beside the lowest form.", "space_group": "C2/m (12)", "conventional_cell_ang": [[12.255, 0.0, 0.0], [0.0, 3.039, 0.0], [-1.386, 0.0, 5.64]], "supercell_ang": [[13.641, 0.0, -5.64], [-2.772, 9.117, 11.281], [-2.772, -9.117, 11.281]], "lowest_form": ["Mg 0.00 0.00 0.00", "O 1.61 0.00 0.96", "O -0.26 1.67 -0.98", "O -0.26 -1.67 -0.98", "O -2.24 0.00 -0.24", "O -0.86 1.46 1.75", "O -0.86 -1.46 1.75", "Ga -1.99 0.00 1.55", "O 1.92 0.00 -1.83", "Ga 1.06 1.59 -2.28", "Ga 1.06 -1.59 -2.28", "Ga -2.18 1.52 -1.59", "Ga -2.18 -1.52 -1.59", "Ga -0.45 3.05 0.46", "Ga -0.45 -3.05 0.46", "Ga 2.51 -1.54 1.19", "Ga 2.51 1.54 1.19", "O -1.80 0.00 -2.74", "O 1.43 -3.01 0.87", "O 1.44 3.01 0.87", "O -2.34 -3.02 -0.16", "O -2.34 3.02 -0.16", "O 0.69 0.00 3.77", "Ga -0.27 1.54 3.52", "Ga -0.27 -1.54 3.52", "O 3.78 1.55 -0.17", "O 3.78 -1.55 -0.17", "Ga 3.85 0.00 -1.54", "O 2.07 -3.07 -1.93", "O 2.07 3.07 -1.93", "O 0.56 -1.53 -4.02", "O 0.56 1.53 -4.02", "O -3.31 0.00 2.83", "O 2.97 -1.54 2.96", "O 2.97 1.54 2.96"], "highest_saddle": ["Mg 0.00 0.00 0.00", "O -1.86 0.22 -0.45", "O -0.38 -1.25 1.47", "O 2.02 0.14 0.45", "O 0.67 -1.19 -1.60", "O -0.24 1.65 1.33", "O 0.71 1.69 -1.60", "Ga 1.77 1.88 -0.13", "Ga 2.16 -1.46 -0.56", "Ga -2.25 -1.34 0.86", "Ga -0.45 0.23 2.84", "Ga -2.15 1.80 0.78", "Ga 0.99 0.26 -2.94", "O -2.38 0.28 2.15", "Ga -2.33 0.25 -2.24", "O -1.86 -2.79 -0.40", "O 1.48 0.24 3.17", "O -0.93 0.25 -3.48", "O 2.15 -2.88 0.53", "O -1.82 3.30 -0.41", "O 2.91 0.22 -2.46", "Ga -0.44 -2.75 2.81", "O 2.12 3.47 0.55", "Ga 3.99 0.26 0.90", "Ga 0.90 -2.79 -2.88", "Ga -2.30 -2.79 -2.17", "O -2.37 -2.83 2.17", "O -0.81 -1.27 4.02", "O -4.10 -1.27 0.43", "Ga -0.42 3.26 2.80", "O 4.10 -1.26 -0.44", "O -3.29 -1.28 -2.49", "O 3.94 1.79 -0.39", "Ga 1.03 -4.29 0.15", "O -0.78 1.77 3.98", "Ga 2.45 -1.28 3.46", "O -4.05 1.78 0.43", "Ga 0.94 3.31 -2.83", "O 1.47 -2.79 3.18", "O -3.28 1.78 -2.48"]}, "warnings_in_any_run_including_those_set_aside": {"cutoff_below_recommended": "The cutoff of 420 eV is below the recommended 500 eV.", "neb_end_point": "The first end point is at least 0.222 eV higher than another geometry on the same side of the energy maximum, so the barrier from this end point is underestimated.", "lost_moment": "An atom or the cell lost its initial magnetic moment."}, "run_times": ["a first look at one charge, with several r²SCAN relaxations side by side, in our DFT code (91 atoms): 177 s on 16 vCPUs (AMD EPYC).", "a stretch of the search, which is many r²SCAN relaxations and elastic bands, in our DFT code, 5 runs (91 to 241 atoms): 2,791 to 6,341 s each on 16 vCPUs (AMD EPYC).", "r²SCAN single point, in our DFT code, 2 runs (91 atoms): 18 to 19 s each on 16 vCPUs (AMD EPYC).", "r²SCAN single point, at the higher cutoff and on the finer mesh, in our DFT code, 7 runs (241 atoms): 230 to 351 s each on 16 vCPUs (AMD EPYC).", "relaxations in r²SCAN and then in HSE06, in our DFT code, 3 runs (91 atoms): 83 to 104 s each on 16 vCPUs (AMD EPYC).", "elastic bands in r²SCAN and then in HSE06, with their ends' relaxations, in our DFT code, 4 runs (91 atoms): 225 to 426 s each on 16 vCPUs (AMD EPYC).", "HSE06 single point, in our DFT code (91 atoms): 73 s on 16 vCPUs (AMD EPYC).", "r²SCAN single points that test a closed shell against spin-polarised states, in our DFT code, 3 runs (91 to 241 atoms): 48 to 287 s each on 16 vCPUs (AMD EPYC)."]}